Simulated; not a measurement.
{"step": "N2H4* → 2 NH2*", "covered_by": "CH2CHCH2*, 3 in the cell, or 2.9 a nm²", "face": "Ir(111)", "about": "Part of a network of reactions for the thermal atomic layer deposition of Ir on itself. The slab was cut from the crystal at rev-vdW-DF2's lattice (a = 3.859 Å), and is 11.1 Å thick, with its lowest 67% of atoms held. In rev-vdW-DF2's tests of this slab with Cl, CO and an adatom, a finer k-mesh than the energies' moved an energy of adsorption by up to 0.02 eV (1.0%), a wider cell (where the site was the same) by 0.05 eV (2.3%), and more held layers by 0.06 eV (2.9%), where the percentages are of those energies' mean size.", "method": "Plane-wave PAW DFT in our DFT code. rev-vdW-DF2 made the structures and vibrations, from starts that learned potentials proposed, and r²SCAN+rVV10, optB88-vdW and RPBE are single points on those structures. optB88-vdW is close kin to rev-vdW-DF2, so their agreement shows little. RPBE has no dispersion, so it binds large fragments too weakly, to the slab and to each other. A star marks what is adsorbed. Energies are electronic, with no zero-point energy unless they say so. PET-MAD ran with D3 dispersion. The slab is Ir96, with its lowest 64 atoms held, in a cell of 1.03 nm² by 27.5 Å, with a dipole correction. Its k-mesh is 2×2 shifted for structures and 3×3 shifted for energies, which are extrapolated from a Gaussian smearing of 0.2 eV. Each energy had a search for lower electronic states. rev-vdW-DF2's also tested for a magnet, and the other methods have spin only where it found one. In a bond or a structure the slab's atoms are marked (s) and the layer's (l), and z is from the slab's highest atom under the layer alone. Atoms count as bonded within 1.22 times the sum of their covalent radii plus 0.1 Å, and hollows of different stacking aren't told apart. Wavenumbers are with the slab held still, so by the reduced mass the stretch of a bond to one of its atoms is too low, by up to about half where that atom is much the lighter. The layer is held still too, so the stretch of a heavy atom's bond to one of its light atoms can be several times too low. The layer's copies are spectators, and whatever the equation names is added to them. Every structure has that same count, which stay whole on the slab but are arranged anew, and its energy is taken against the layer alone, as its own search arranged it, which needn't be the lowest way. What is added can squeeze the spectators into the rest of a small cell, which can cost more than on a wide face at this coverage. Only a metal atom that is added, bare or in a complex, may bond to spectators, and not if one of its ligands is their like. Any other bond to one counts as another species, and so as another step. Whether such a layer would form, or last at a process's temperature, isn't tested here. Each reactant and product is at its lowest found, in a cell of its own with the whole layer.", "the_layer_alone_in_rev-vdW-DF2": {"copies_by_their_bonds": {"C to 1 Ir (×3)": 3}}, "search": "The learned potential PET-MAD began 18 scans and 40 guesses with the bonds half made, tried tops in 64 further arrangements of the spectators, and refined the lowest. DFT tried 3 of its lowest paths, and a lower one may exist. Moves between sites, of the spectators too, are taken to be faster than the step.", "known_errors": ["Against 15 barriers of small molecules on Ru, Rh, Ir and NiAl, derived from measurements (three are those of functionals that match molecular beams, one of them RPBE), the mean absolute error was 0.41 eV (46% of the mean size) in rev-vdW-DF2, 0.50 (55%) in r²SCAN+rVV10, 0.35 (39%) in optB88-vdW and 0.16 (18%) in RPBE. On average rev-vdW-DF2 put the 7 from the gas 0.56 eV (77%) too low, the 5 splittings on the surface 0.29 eV (31%) too low and the 3 recombinations 0.28 eV (22%) too high. In rev-vdW-DF2, 29 differences between them of over 0.2 eV (0.87 on average) were 58% off, and 86% had the right sign. So rev-vdW-DF2 missed our pass mark (0.2 eV and 25%, with differences under 50% off and 85% right in sign). RPBE met it. Trends between faces are barely tested. No measured case had a halogen, a precursor or a large ligand, or was on Mo or a silicide.", "That check is of clean faces. Among spectators only two values were checked, water's binding among O on Ru and CO's barrier to burning among O on Rh (with 0.44 of a layer, against the measured 0.5), and the mean absolute error was 0.18 eV (20% of the mean size) in rev-vdW-DF2, 0.33 (37%) in r²SCAN+rVV10, 0.18 (21%) in optB88-vdW and 0.27 (30%) in RPBE. These are too few for a pass.", "A lower arrangement may exist. A fragment that is no step's reactant has seldom had such a start.", "Of 161 random states and tops on covered faces, a search twice as long from another seed found one lower by over 0.1 eV for 29 (18%), by 1.12 eV at most, and only a higher one for 25. It found one for 1 of the 2 that had none.", "In 14 random cases with no spin in the narrower cells, VASP's r²SCAN+rVV10 gave the saddles' heights over their two ends within 0.008 eV of this program's on average (1.0% of their mean size), and 0.04 eV at worst."], "outcome": "The top is a saddle that was converged on DFT's forces, with a negative curvature along its mode. DFT relaxations from its two sides gave the structures before and after it. Those could stop at 0.05 eV/Å, so either may be a shelf and no true minimum.", "top_above_the_reactants_eV": {"covered": {"rev-vdW-DF2": 0.19, "r²SCAN+rVV10": 0.28, "optB88-vdW": 0.24, "RPBE": 0.46, "range": "0.27 eV, 92% of their mean size (0.09 eV without RPBE)"}, "clean": {"rev-vdW-DF2": 0.23, "r²SCAN+rVV10": 0.32, "optB88-vdW": 0.18, "RPBE": 0.2}}, "top_above_the_free_molecule_eV": {"covered": {"rev-vdW-DF2": -0.95, "r²SCAN+rVV10": -1.05, "optB88-vdW": -0.84, "RPBE": 0.54, "range": "1.59 eV, 188% of their mean size (0.21 eV without RPBE)", "signs": "differ, but only by RPBE's"}, "clean": {"rev-vdW-DF2": -1.5, "r²SCAN+rVV10": -1.67, "optB88-vdW": -1.46, "RPBE": -0.54}}, "top_above_the_products_eV": {"covered": {"rev-vdW-DF2": 1.41, "r²SCAN+rVV10": 1.7, "optB88-vdW": 1.49, "RPBE": 1.48, "range": "0.29 eV, 19% of their mean size (0.29 eV without RPBE)"}, "clean": {"rev-vdW-DF2": 1.4, "r²SCAN+rVV10": 1.59, "optB88-vdW": 1.36, "RPBE": 1.32}}, "reaction_energy_eV": {"covered": {"rev-vdW-DF2": -1.22, "r²SCAN+rVV10": -1.43, "optB88-vdW": -1.25, "RPBE": -1.02, "range": "0.41 eV, 33% of their mean size (0.21 eV without RPBE)", "signs": "agree"}, "clean": {"rev-vdW-DF2": -1.17, "r²SCAN+rVV10": -1.27, "optB88-vdW": -1.18, "RPBE": -1.12}}, "rise_of_the_top_from_the_clean_face_eV": {"rev-vdW-DF2": 0.54, "r²SCAN+rVV10": 0.62, "optB88-vdW": 0.63, "RPBE": 1.08, "range": "0.54 eV, 75% of their mean size (0.09 eV without RPBE)", "signs": "agree"}, "rates": {"about": "By transition-state theory, at kT/h over the highest in free energy of the top and the two sides, with no tunnelling, diffusion or count of equivalent paths. Where two fragments meet, a constant is per site, and is to be multiplied by both coverages. The adsorbate's atoms vibrate harmonically on a rigid slab, with imaginary modes and those under 50 cm⁻¹ raised to that, which understates the entropy of what is loosely bound. They leave out the layer's own vibrations and the entropy of its arrangements.", "°C": [200, 300, 400], "forward": {"rev-vdW-DF2_zero_point_change_to_the_top_eV": -0.08, "rev-vdW-DF2_prefactor_over_the_top_at_300_°C_per_s": "1.2e+12", "log10_rate_constant_per_s": {"rev-vdW-DF2": [10.9, 11.1, 11.3], "r²SCAN+rVV10": [10.0, 10.4, 10.6], "optB88-vdW": [10.4, 10.7, 10.9], "RPBE": [8.0, 8.7, 9.3], "range": [2.9, 2.4, 2.0], "range_without_RPBE": [0.9, 0.7, 0.7]}}, "backward": {"rev-vdW-DF2_zero_point_change_to_the_top_eV": -0.01, "rev-vdW-DF2_prefactor_over_the_top_at_300_°C_per_s": "1.1e+13", "log10_rate_constant_per_s": {"rev-vdW-DF2": [-2.0, 0.7, 2.5], "r²SCAN+rVV10": [-5.0, -1.9, 0.4], "optB88-vdW": [-2.7, 0.0, 2.0], "RPBE": [-2.7, 0.1, 2.0], "range": [3.0, 2.6, 2.1], "range_without_RPBE": [3.0, 2.6, 2.1]}}, "from_the_gas": {"about": "Of an ideal gas that is trapped at every collision, and then either leaves or takes this step, on 15 sites a nm². It assumes a free way to where the path begins, which may be a ready hole in the layer, so the real chance may be orders of magnitude lower.", "collisions_per_site_and_s_at_10_Pa": [14000.0, 13000.0, 12000.0], "log10_chance_per_collision_if_the_way_in_is_free": {"rev-vdW-DF2": [0.0, 0.0, 0.0], "r²SCAN+rVV10": [0.0, 0.0, 0.0], "optB88-vdW": [0.0, 0.0, 0.0], "RPBE": [-10.5, -9.4, -8.6], "range": [10.5, 9.4, 8.6], "range_without_RPBE": [0.0, 0.0, 0.0]}}}, "in_rev-vdW-DF2": {"apart": {"N2H4*": "N to 1 Ir", "NH2*": "N to 2 Ir"}, "along_the_path": {"before": {"eV_against_the_top_on_the_structures_mesh": -0.17, "parting_N1–N4_Å": 1.49, "bonded": "N to 1 Ir (×2)"}, "top": {"eV_against_the_top_on_the_structures_mesh": 0.0, "parting_N1–N4_Å": 1.82, "bonded": "N to 1 Ir (×2)"}, "after": {"eV_against_the_top_on_the_structures_mesh": -0.14, "parting_N1–N4_Å": 2.43, "bonded": "N to 1 Ir (×2)"}}, "at_the_top": {"bonds_to_the_slab_Å": {"N1–Ir(s)": [2.02], "N4–Ir(s)": [2.02]}, "own_bonds_Å": {"N1–H2": 1.03, "N1–H3": 1.03, "N1–N4": 1.82, "N4–H5": 1.03, "N4–H6": 1.03}, "bader_charge_e": 0.05, "bader_charges_e": {"N1": -0.73, "H2": 0.37, "H3": 0.38, "N4": -0.73, "H5": 0.38, "H6": 0.38}, "work_function_eV": {"the_layer_alone": 4.14, "with_it": 3.8}, "wavenumbers_cm-1": "354i 153 165 262 467 500 593 655 872 922 938 967 1424 1448 3269 3273 3385 3389", "to_the_nearest_spectators_Å": ["H6–H(l) 2.00", "H2–H(l) 2.21", "H3–H(l) 2.23"], "structure_Å": "N1 0.00 0.00 1.84; H2 -0.60 -0.64 2.37; H3 0.85 0.23 2.37; N4 -0.94 1.56 1.83; H5 -1.79 1.31 2.35; H6 -0.36 2.21 2.37; Ir(s) 0.21 -0.39 -0.13; Ir(s) -1.16 1.94 -0.14; H(l) 0.49 4.02 2.50; H(l) 0.25 -2.67 2.22; H(l) 2.98 -0.40 2.54"}}, "doubts": ["The barrier to getting through the layer from the gas has no estimate here, and may be what limits this step."], "run_times": ["a search for a fragment's layers with the learned potential PET-MAD (152 atoms): 3,305 s on 16 vCPUs (AMD EPYC).", "anneals by molecular dynamics, and relaxations with a learned potential, and not DFT (120 atoms): 92 s on one shared H100.", "relaxations with a learned potential, and not DFT (120 atoms): 2 s on one shared H100.", "rev-vdW-DF2 relaxation of a slab in our DFT code, 5 runs (120 atoms): 118 to 184 s each on 16 vCPUs (AMD EPYC, Intel Xeon).", "rev-vdW-DF2 single point on a slab in our DFT code, with a search for lower electronic states, 4 runs (120 to 126 atoms): 62 to 904 s each on 16 vCPUs (AMD EPYC, Intel Xeon).", "a search for a fragment's poses with the learned potential PET-MAD (102 atoms): 273 s on 16 vCPUs (AMD EPYC).", "a search for a step's saddles with the learned potential PET-MAD, 2 runs (102 to 126 atoms): 849 to 2,002 s each on 16 vCPUs (AMD EPYC, Intel Xeon).", "a search for a fragment's poses among spectators with the learned potential PET-MAD (126 atoms): 757 s on 16 vCPUs (AMD EPYC).", "rev-vdW-DF2 search for a saddle and its ends in our DFT code, with the learned potential PET-MAD choosing the steps (126 atoms): 902 s on 16 vCPUs (AMD EPYC).", "r²SCAN+rVV10 single point on a slab in our DFT code, with a search for lower electronic states, 2 runs (120 to 126 atoms): 332 to 333 s each on 16 vCPUs (AMD EPYC).", "optB88-vdW single point on a slab in our DFT code, with a search for lower electronic states, 2 runs (120 to 126 atoms): 81 to 156 s each on 16 vCPUs (AMD EPYC, Intel Xeon).", "RPBE single point on a slab in our DFT code, with a search for lower electronic states, 2 runs (120 to 126 atoms): 95 to 145 s each on 16 vCPUs (AMD EPYC, Intel Xeon).", "rev-vdW-DF2 force constants of an adsorbate by finite differences in our DFT code (126 atoms): 1,687 s on 16 vCPUs (Intel Xeon)."]}